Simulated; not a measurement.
{"formula": "Fe5CoGe6", "space_group": "P2/m", "property": "surface energy and work function", "of": {"face": "(0 1 0)", "terminations": ["half a plane of Ge, with Fe5CoGe2 at 2.02 Å beneath it as cut", "half a plane of Ge, with Fe5CoGe2 at 2.02 Å beneath it as cut"]}, "method": {"name": "r²SCAN on a slab", "program": "dft", "known_error": "In our r²SCAN tests on four faces of Fe and Ni, work functions were 0.25 to 1.0 eV too low, and Fe's mean surface energy matched measurement; other magnets' are untested."}, "notes": ["The surface stress is rough: in our test on one face of a metal, it went from 0.8 to 1.9 N/m with the mesh and the thickness.", "The moments are sizes, for each element's outermost atoms, however deep those lie. Each is within a sphere whose radius is about 0.4 of its atom's shortest bond, so a change in that bond at the face changes the value by that alone.", "The cut leaves half of one plane on each side, and a face that ends in a whole plane can have very different values.", "The cut breaks 23.3 Fe–Ge (2.46 to 2.50 Å) and 4.7 Co–Ge (2.47 Å) bonds per nm², for the two new faces together.", "The slab's two sides end in the same planes, but their atoms may lie differently, so its energy and stress are their means, and any pair of numbers has one for each.", "The slab is bare and stoichiometric. A learned potential (PET-OMat) chose its cut and starting positions, from which r²SCAN relaxed it, with its middle held. A reconstruction may have been missed, and no other thickness was tried.", "The remaining notes are on the crystal's structure and ground state.", "r²SCAN puts the magnetic metals Cr, Fe and Co too low in energy beside many of their compounds, so one that has been made can seem unstable, most of all where that element is among its competing phases.", "r²SCAN can give a metal moments that are too large, or that the real one lacks, and can choose the wrong order."], "caution": "Some of these results are doubtful; see the notes after them.", "structure": {"cell": {"a": 5.025, "b": 4.044, "c": 8.543, "beta": 90.81}, "sites": [["Fe", "1a", 0, 0, 0], ["Fe", "1c", 0, 0, 0.5], ["Fe", "1d", 0.5, 0, 0], ["Fe", "2m", 0.2358, 0, 0.7513], ["Co", "1g", 0.5, 0, 0.5], ["Ge", "2m", 0.2597, 0, 0.2565], ["Ge", "2n", 0.2494, 0.5, 0.9143], ["Ge", "2n", 0.2529, 0.5, 0.5795]], "relaxed_in": "r²SCAN", "starting_structure": "a calculated one, made by putting other elements into a structure from the Materials Project or the Crystallography Open Database and relaxing it with the learned potential PET-OMat", "slab": {"atoms": 48, "thickness_A": 16.2, "surface_cell": {"a": 5.03, "b": 8.54, "gamma": 90.8}}}, "values": {"mean_surface_energy_J_per_m2": 1.18, "work_function_eV": [4.94, 5.01], "mean_tensile_surface_stress_averaged_over_directions_N_per_m": 2.2, "outer_atoms_move_out_from_slab_middle_A": [{"Ge": 0.06}, {"Ge": 0.1}], "moment_within_spheres_of_topmost_atoms_μB": [{"Fe": 2.55, "Co": 1.32}, {"Fe": {"least": 2.38, "greatest": 2.71}, "Co": 1.33}], "their_moment_within_spheres_in_the_crystal_μB": [{"Fe": {"least": 2.09, "greatest": 2.39}, "Co": 0.96}, {"Fe": {"least": 2.09, "greatest": 2.39}, "Co": 0.96}]}, "ground_state": {"method": "r²SCAN", "program": "dft", "energy_above_hull_meV_per_atom": 77, "magnetic_order": "antiferromagnetic"}, "notes_on_the_results": {"notes": ["Those differ slightly, which adds to the error of any difference between the runs, and can by itself fail a check.", "The slab was started in the crystal's magnetic order, and no other was tried, but the spins of some Co atoms near a face turned over.", "Another cut of this face gives 1.14 J/m², as the mean of its two sides."]}, "run_times": {"this_property": ["The learned potential PET-OMat, first guess at the structure, which DFT may not use (24 atoms): 8 s on 4 vCPUs (Intel Xeon).", "The learned potential PET-OMat, screening and relaxations of candidate slabs, 3 runs (at most 96 atoms): from 49 s (1 face) to 2.7 min (14 faces) on 16 vCPUs (Intel Xeon), summing to 4.6 min.", "r²SCAN relaxation in a fixed cell (48 atoms, 40 k-points, spin-polarised, cell with vacuum, 5 steps): 2.4 min on one H100 GPU.", "r²SCAN single point (48 atoms, 77 k-points, spin-polarised, cell with vacuum): 11 s on one H100 GPU.", "r²SCAN single point, 9 runs (spin-polarised): from 71 s (24 atoms, 693 k-points) to 5.8 min (72 atoms, 49 k-points, cell with vacuum) on 16 vCPUs, summing to 30 min.", "r²SCAN relaxation in a fixed cell, 6 runs (spin-polarised, cell with vacuum): from 2.7 min (48 atoms, 40 k-points, 5 steps) to 10 min (72 atoms, 25 k-points, 7 steps) on 16 vCPUs, summing to 40 min.", "Together these used 20 vCPU-hours and 2.5 min of an H100.", "These runs were for 7 cuts of its faces together."]}}